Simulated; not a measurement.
{"film": "amorphous In–Al–Zn oxide (In:Al:Zn = 3:1:2)", "defect": "an oxygen vacancy", "series": "Oxygen vacancies in amorphous In–Al–Zn oxide (In:Al:Zn = 3:1:2), from site to site", "method": "Plane-wave PAW DFT in our DFT code, at the one k-point (¼, ¼, ¼) and at the film's own fixed lattice. r²SCAN found the structures, with the middle of a smooth cutoff at 330 eV in the searches and then at 540 eV. HSE06, DD-PBE0 and HISS are single points at those structures, at 510 eV. DD-PBE0 has 1/ε∞ = 0.274 of exact exchange, by the film's calculated ε∞, and HISS is a double range-separated hybrid. An even number of electrons was relaxed without spin, and then tested for a lower magnetic state in r²SCAN, but in the hybrids only at saddles with a narrow gap. \"HSE06, relaxed\" is no single point, but has each structure converged again in HSE06. At each charge DFT relaxed starting structures about the site, and for a full shell that stayed there a learned potential proposed more. The lowest form at the site was taken, which needn't be the lowest in the cell. Where hops were searched, it then settled, step by step, into any lower minimum that it reaches with its electrons kept, either over less than 0.2 eV or, if that minimum is no hop away, by a way no higher than its lowest hop. Values are for the settled form unless they say otherwise. A vacancy lies at that O site of the perfect film which is left over when all O are matched to those by the least movement, so it can move while trapped electrons stay on some of the same metals. An ionised one often settles at another site, and its main level then includes that move. Annealing, which wasn't done, would let an ionised one find lower sites and the glass close up further about it, and so raise its levels. Where no other start held two electrons, some moved metals or an O by 1 to 3 Å to make room for them, and how fast such a form arises is unknown. A formation energy has the Fermi level at the conduction edge, counts O from ½O₂ and H from ½H₂ at rest, and has Kumagai and Oba's correction for a charge's images. A level (q/q′) is the Fermi level at which those charges tie. Levels are counted from the same method's conduction edge in the perfect cell, with its atoms at rest, so a negative one is in the gap and a positive one in the band. That edge is at Γ, from a 2×2×2 mesh. Electrons that spread over more than a quarter of the atoms are the band's, and give no value. Atoms' shares and charges, lengths and harmonic wavenumbers are r²SCAN's. A free energy adds the ideal gas and three modes for each atom that comes or goes, and no other change in the film's vibrations or edges. To see whether the glass itself had relaxed, each full shell's form was undone, with any missing O put back in the best of up to 25 holes. A form one hop away wasn't, and may include such a gain. It's the end of one of the lowest few hops, and others may end lower. A metal counts as bonded to O and to H within 2.65 and 2.45 Å for In, 2.35 and 2.2 Å for Al and 2.5 and 2.25 Å for Zn. A bond to O is broken or made if it passes that by 0.15 Å on both sides. Coordinates are in Å from the O, the vacant site, the H or the middle of two H.", "film's_making": "The film is modelled by 6 cubic and periodic cells of 154 atoms, with no surface and no hydrogen of their own. They're fully oxidised (In at +3, Al at +3, Zn at +2), so no cation dopes them, and they have no carriers. A learned potential cooled each from a melt, at 30 K/ps from 1,900 to 700 K, at no pressure. Its cations began mixed at random, and cells so small can't show whether they would separate. r²SCAN relaxed the cells to zero pressure, though a cube keeps a shear stress, mostly of 1 to 2 GPa, and aged them: it put a vacancy (neutral, and +2) or a proton at each O, or a hydride beside each metal atom, relaxed, undid that and relaxed again, and kept forms that were over 0.04 eV lower with no O–O or metal–metal bond. A wider search can still find lower ones. A sputtered or ALD film isn't made so, and its structure may differ.", "known_errors": "A random sample of defects was repeated, across some tens of amorphous oxides of In or Sn with various other cations. At the same structures, 34 r²SCAN levels differed in VASP by 0.03 eV, and 70 formation energies by 0.05 (root mean squares; 2 and 4% of the gap). From each method's conduction edge, 136 levels lay on average 0.53 eV higher in r²SCAN than in the RPA with G₀W₀'s edge, and 0.38 higher in HSE06 (20 and 14% of G₀W₀'s gap). DD-PBE0's and HISS's differed from the RPA's by 2 and 4% of it (root mean squares), though their gaps are 19 and 23% wider. None of those was a one-electron level, or that of a hydroxyl's own search. The following tests are of the same methods in amorphous In–Ga–Zn oxides, and not in this film. At 34 sites r²SCAN's search was repeated with twice the effort and another seed. Of their 60 forms, 49 kept their energy within 0.05 eV. Seven came out lower, by up to 0.4 eV (about 30% of r²SCAN's gap), and four higher, by up to 0.75. Forms in five compositions were relaxed again in cells eight times as large, in r²SCAN at the lower cutoff and with no new search. Some bare vacancies then gave their electrons to the band, and fell by 0.4 to 1.5 eV (30% of r²SCAN's gap or more), so the small cell can hold forms that a film wouldn't. They were all three neutral ones whose filled level lay within 0.3 eV of the conduction edge, three of 13 from there to 0.7, and seven of nine at +1 within 0.6, but none of 13 deeper forms. With electrons kept at the defect, 39 levels moved by 0.05 eV (root mean square; 4% of that gap), and 81 formation energies by 0.06, but 20 others, in which more than five atoms move over 0.5 Å, by 0.18 (15%). Where the ionised vacancy barely stays at its site, how far it settles depends on the search. ", "lab_check": "Nothing that this method gives for defects in this film has been checked against measurements. Against six measured amorphous oxides with Sn or Mg, HSE06's gaps were on average 31% too narrow, and HISS's and DD-PBE0's 12 and 15% off (root mean squares). What follows is of the same method in oxides of In, Ga and Zn alone. We found no measured thermodynamic level or formation energy of this defect in an amorphous film, so those and their trends with composition are unchecked. In crystalline ZnO, each method makes the vacancy deep, with no stable +1 charge, as is observed. Its filled level's depth there was 32% (1.0 eV) less than its absorption peak's energy in HSE06, which misses our bar of 0.8 eV, and 9 to 11% less in DD-PBE0 and HISS. With no bar set, 53 neutral vacancies' filled levels in amorphous InGaZnO₄ were compared with the mean optical depths of states in two sorts of transistor, which were put down to vacancies only by comparison with DFT. On average HSE06's were 17 and 31% too shallow, DD-PBE0's 36 and 13% too deep, and HISS's within 15%. HSE06's gap of amorphous InGaZnO₄ is 21% under measured ones, and DD-PBE0's and HISS's are 8 to 9% over.", "cell": {"atoms": "In33 Al11 Zn22 O88", "side_Å": 12.46, "film's_density_g/cm³": 5.88}, "site": "cell 4, site 103 (In2Zn), an O that was chosen at random, apart from its cell's others", "that_O_in_the_perfect_film": {"its_metals_(and_how_many_O_each_has)": "Zn at 1.96 Å (4 O), In at 2.05 Å (6 O), In at 2.08 Å (5 O)", "Bader_charge_e": -1.28, "electron's_potential_energy_over_the_mean_at_O_eV": 0.3, "atoms_within_3.5_Å_xyz": "O 0.00 0.00 0.00; Zn 1.53 1.17 0.36; In -1.51 1.37 0.22; In 0.50 -1.84 -0.84; O 0.27 2.85 0.22; O 2.48 -1.32 -1.00; O 1.66 0.97 2.34; O -1.40 -2.55 -0.95; O -1.34 2.18 -1.92; Zn -2.70 -1.26 -1.26; O 1.47 -2.27 1.81; O -3.30 0.48 -0.61; O -1.46 1.92 2.40; O 1.97 0.88 -2.65"}, "cell's_gap_eV": {"r²SCAN": 1.28, "HSE06": 2.36, "DD-PBE0": 3.29, "HISS": 3.26, "HSE06, relaxed": 2.42}, "calculated_static_permittivity_in_the_correction": 13.8, "charges": [{"charge": "+2", "starting_structures": "27, of which 3 went to another place or bonding", "has_settled_at_another_O_site": {"its_metals_(and_how_many_O_each_has)": "In at 2.04 Å (5 O), In at 2.11 Å (6 O), In at 2.15 Å (6 O)", "Bader_charge_e": -1.25, "electron's_potential_energy_over_the_mean_at_O_eV": 0.43}, "from_the_chosen_site_Å": 3.64, "film's_change": {"furthest_move": "O by 3.53 Å", "move_over_0.5_Å": "3 O and 1 Zn", "bonds_broken": "4 In–O and 1 Zn–O", "bonds_made": "3 In–O and 2 Zn–O"}, "atoms_within_3.5_Å_xyz": "O 1.79 0.01 0.85; In 1.04 -1.71 -0.18; In 1.20 1.98 0.26; In -1.19 -0.24 2.01; O -0.51 1.78 1.70; O -0.70 -2.15 -1.16; O -0.16 -2.21 1.76; O -2.54 -1.32 0.78; O -0.27 2.84 -0.91; O 2.70 -1.41 -1.54; Zn -1.64 3.01 0.57; In -2.85 -1.49 -1.34", "formation_energy_eV": {"r²SCAN": 2.54, "HSE06": 2.61, "DD-PBE0": 3.43, "HISS": 3.62, "HSE06, relaxed": 2.66}, "of_which_the_images'_correction_in_r²SCAN_eV": 0.37, "a_lower_form_one_hop_away": {"hop": "the vacancy moves", "barrier_in_r²SCAN_eV": 0.83, "formation_energy_eV": {"r²SCAN": 2.3, "HSE06": 2.38, "DD-PBE0": 3.21, "HISS": 3.44, "HSE06, relaxed": 2.43}}, "formation_energy_at_the_chosen_site,_before_it_settles_eV": {"r²SCAN": 3.48, "HSE06": 3.67, "DD-PBE0": 4.52, "HISS": 4.9, "HSE06, relaxed": 3.72}}, {"charge": "+1", "starting_structures": "3, of which 1 gave electrons to the conduction band", "trapped_electrons": {"of_the_highest_filled_level": "In with 3 O has 22% (and gains 0.45 e), In with 5 O has 16% (and gains 0.30 e)", "closest_of_those_metals": "In–In at 3.32 Å, against 3.93 in the perfect film"}, "film's_change": {"furthest_move": "O by 0.78 Å", "move_over_0.5_Å": "3 O and 1 In", "bonds_broken": "2 In–O and 1 Al–O", "bonds_made": "1 In–O and 2 Zn–O"}, "trapped_electrons'_Kohn–Sham_level_eV": {"r²SCAN": -1.2, "HSE06": -1.83, "DD-PBE0": -2.69, "HISS": -2.47, "HSE06, relaxed": -1.76}, "formation_energy_eV": {"r²SCAN": 4.01, "HSE06": 3.96, "DD-PBE0": 4.39, "HISS": 4.66, "HSE06, relaxed": 4.0}, "of_which_the_images'_correction_in_r²SCAN_eV": 0.1}, {"charge": "0", "starting_structures": "28", "trapped_electrons": {"of_the_highest_filled_level": "In with 3 O has 20% (and gains 0.69 e), In with 5 O has 15% (and gains 0.48 e)", "closest_of_those_metals": "In–In at 2.91 Å, against 3.93 in the perfect film"}, "film's_change": {"furthest_move": "In by 0.99 Å", "move_over_0.5_Å": "1 In and 2 O", "bonds_broken": "2 In–O and 1 Al–O", "bonds_made": "2 Zn–O"}, "atoms_within_3.5_Å_xyz": "In -0.05 -1.01 -0.95; In -1.41 1.26 0.24; Zn 1.71 1.12 0.31; O 2.05 -0.87 -0.74; O 0.40 2.65 0.16; O 1.62 0.86 2.26; O -1.48 -2.49 -0.90; O -1.28 2.15 -1.96; O -1.46 1.92 2.39; O -3.34 0.46 -0.61; O 0.44 -1.70 -2.95; O 1.45 -2.41 2.01; Zn 2.70 -2.16 0.46; Zn -2.97 -1.36 -1.23", "trapped_electrons'_Kohn–Sham_level_eV": {"r²SCAN": -1.03, "HSE06": -1.66, "DD-PBE0": -2.51, "HISS": -2.25, "HSE06, relaxed": -1.68}, "formation_energy_eV": {"r²SCAN": 3.23, "HSE06": 2.9, "DD-PBE0": 2.92, "HISS": 3.2, "HSE06, relaxed": 2.92}}], "level_(+2/0)_from_the_conduction_edge_eV": {"r²SCAN": 0.34, "HSE06": 0.15, "DD-PBE0": -0.25, "HISS": -0.21, "HSE06, relaxed": 0.13}, "that_level_with_the_lower_forms_one_hop_away_eV": {"r²SCAN": 0.46, "HSE06": 0.26, "DD-PBE0": -0.15, "HISS": -0.12, "HSE06, relaxed": 0.24}, "stable_charge_at_the_conduction_edge,_before_any_hop": {"r²SCAN": "+2", "HSE06": "+2", "DD-PBE0": "0", "HISS": "0", "HSE06, relaxed": "+2"}, "those_methods_agree_on_it": false, "levels_with_every_charge_at_the_chosen_site_eV": {"(+2/0)": {"r²SCAN": -0.13, "HSE06": -0.38, "DD-PBE0": -0.8, "HISS": -0.85, "HSE06, relaxed": -0.4}, "(+2/+1)": {"r²SCAN": 0.53, "HSE06": 0.3, "DD-PBE0": -0.13, "HISS": -0.24, "HSE06, relaxed": 0.28}, "(+1/0)": {"r²SCAN": -0.78, "HSE06": -1.07, "DD-PBE0": -1.47, "HISS": -1.46, "HSE06, relaxed": -1.09}}, "correlation_energy_U_there,_the_second_electron's_level_less_the_first's_eV": {"r²SCAN": -1.32, "HSE06": -1.36, "DD-PBE0": -1.34, "HISS": -1.23, "HSE06, relaxed": -1.37}, "notes": ["At charge +1, the program warns of unconfirmed_state in relaxed HSE06."], "note_on_the_runs": "A run of rough relaxations has up to four, with the time of all and the steps of the longest.", "run_times": ["rough r²SCAN relaxations of a search, in our DFT code, 29 runs (153 to 154 atoms): 74 to 1,070 s each on 4 vCPUs (AMD EPYC, AMD EPYC 9755, Intel Xeon).", "relaxations with a learned potential, and not DFT, 2 runs (153 atoms): 5 s each on one shared H100.", "r²SCAN relaxation and single point, in our DFT code, 6 runs (153 to 154 atoms): 111 to 489 s each on 8 vCPUs (AMD EPYC, AMD EPYC 9755, Intel Xeon).", "single points in HSE06, DD-PBE0, HISS, with the search for lower states, in our DFT code, 4 runs (153 to 154 atoms): 35 to 168 s each on one H100.", "HSE06 relaxation and single point, in our DFT code, 4 runs (153 to 154 atoms): 19 to 74 s each on one H100.", "single points in HSE06, DD-PBE0, HISS, with the search for lower states, in our DFT code (153 atoms): 766 s on 16 vCPUs (AMD EPYC).", "HSE06 relaxation and single point, in our DFT code (153 atoms): 466 s on 16 vCPUs (AMD EPYC 9755).", "the molecule O₂ in each method, in our DFT code (2 atoms): 195 s on 8 vCPUs (AMD EPYC).", "r²SCAN force constants by finite differences, in our DFT code (154 atoms): 116 s on 8 vCPUs (AMD EPYC).", "single points in r²SCAN, HSE06, DD-PBE0, HISS, with the search for lower states, in our DFT code (154 atoms): 97 s on one H100.", "single points in HSE06, with the search for lower states, in our DFT code (154 atoms): 32 s on one H100."]}